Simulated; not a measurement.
{"material": "amorphous Y₀.₆Be₀.₄O₁.₁₁N₀.₁₂ on 4H-SiC", "family": "amorphous insulators on GaN and silicon carbide", "design": {"channel": "4H-SiC", "host": "Y", "guest": "Be", "share": 0.4, "nitrogen": 0.1}, "what": "one cell of amorphous Y₀.₆Be₀.₄O₁.₁₁N₀.₁₂", "formula": "Be20Y30N6O56", "method": "Quenched from the melt with the learned potential PET-MAD, which also gave the vibrations, and relaxed with its cell in r²SCAN (our DFT code). The gap with vibrations is from one snapshot, so its difference from the gap at rest is noisy. A gap is at Γ. It passes over one filled level for every 20 anions, and up to as many empty ones that are spread over fewer than ten atoms. The optical permittivity is from r²SCAN in VASP.", "check_against_measurements": {"summary": "Barriers for holes were compared with 18 photoemission values from three groups, mostly of simple oxides on GaN. A change of insulator within one group's values was 0.63 eV off, against 1.03 eV for predicting no change, but among the metal oxides alone it was hardly better than predicting no change. Barriers for electrons failed the same check (1.6 eV off, no better than no change), and oxynitrides, the interface's own dipole and the other properties are unchecked.", "properties": {"barrier for holes": {"bar": "missed, with an error in a change of 0.63 eV, where 0.5 was allowed and predicting no change gives 1.03", "least_change_taken_as_resolved": "0.65 eV"}}, "failed": {"barrier for electrons": "an error in a change of 1.63 eV, against a bar of 0.50 and 1.60 for predicting no change"}}, "known_limit": "Against 12 measured cases on GaN and SiC, ten of this method's conduction edges were within about 0.8 eV, as often high as low. MgO's was about 3 eV too low, and that of an oxide of Al and Ti 1.5 eV too high. So a change in the barrier for electrons between insulators was no better than predicting none.", "caveats": ["By our own rule, a cell is partly crystallised if its cations' strongest Bragg peak is over half a perfect crystal's. Glassy ones have 0.15 to 0.4 of it, and some lie between.", "The hybrid's gaps of these glasses can miss those of real films by about 2 eV either way. Silica's is 9.9 eV against a measured 8.9 (Afanas'ev and Stesmans, 2000), and MgO's barriers on GaN are 2.3 eV for holes and 0.1 for electrons, against a measured 1.2 and 2.8 (Supardan and colleagues, 2019)."], "quench_ps": 13.8, "partly_crystallised": false, "density_g_cm3": 4.509, "optical_permittivity_zz": 3.801, "gap_ev": {"r2scan": 3.59, "hse06": 4.473, "dielectric_dependent_pbe0": 5.309, "dielectric_dependent_pbe0_with_vibrations": 4.818}, "cations": {"Be": {"anions_around": 3.45, "median_bond_angstrom": 1.615}, "Y": {"anions_around": 6.5, "median_bond_angstrom": 2.31}}, "largest_force_left_ev_angstrom": 0.014, "structure_from_learned_potential": {"lattice_angstrom": [[11.278, 0.0, 0.0], [0.0, 11.278, 0.0], [0.0, 0.0, 11.278]], "sites_fractional": [["Be", 0.9639, 0.7284, 0.4067], ["O", 0.7535, 0.8208, 0.679], ["Y", 0.6057, 0.8334, 0.2166], ["Y", 0.0932, 0.1651, 0.0907], ["Y", 0.8043, 0.6693, 0.9971], ["Be", 0.8061, 0.4521, 0.7726], ["Be", 0.5041, 0.2959, 0.4099], ["O", 0.5767, 0.6216, 0.6319], ["O", 0.8683, 0.3526, 0.4572], ["N", 0.9275, 0.8378, 0.4938], ["O", 0.2433, 0.8569, 0.7232], ["Y", 0.4522, 0.1241, 0.2603], ["Y", 0.4555, 0.1819, 0.8206], ["O", 0.608, 0.7681, 0.8585], ["O", 0.1455, 0.3481, 0.629], ["O", 0.2318, 0.7875, 0.1936], ["O", 0.9408, 0.596, 0.4138], ["Y", 0.3418, 0.392, 0.6178], ["O", 0.519, 0.7351, 0.3595], ["Be", 0.6753, 0.0689, 0.7876], ["O", 0.9014, 0.1438, 0.0087], ["O", 0.6906, 0.424, 0.6788], ["Be", 0.6889, 0.0718, 0.3869], ["Be", 0.7606, 0.2369, 0.8096], ["O", 0.1398, 0.5352, 0.1165], ["O", 0.5156, 0.3839, 0.5133], ["O", 0.5322, 0.2101, 0.1018], ["O", 0.4428, 0.8146, 0.015], ["O", 0.6451, 0.9735, 0.4898], ["O", 0.0878, 0.6685, 0.6427], ["Y", 0.71, 0.1376, 0.0704], ["Y", 0.4795, 0.3954, 0.1226], ["Y", 0.7946, 0.5614, 0.3002], ["O", 0.8283, 0.0908, 0.4298], ["O", 0.5571, 0.0209, 0.7229], ["Be", 0.6962, 0.8521, 0.7978], ["Be", 0.1627, 0.7976, 0.3182], ["Y", 0.5621, 0.554, 0.8118], ["Y", 0.9288, 0.949, 0.9287], ["O", 0.2953, 0.3637, 0.0461], ["N", 0.0355, 0.3545, 0.021], ["O", 0.0067, 0.0709, 0.2453], ["Y", 0.2956, 0.9392, 0.0745], ["Be", 0.6487, 0.5168, 0.5846], ["O", 0.2078, 0.4882, 0.8828], ["O", 0.4166, 0.3843, 0.8024], ["Be", 0.4467, 0.6849, 0.6269], ["Be", 0.0095, 0.476, 0.0922], ["Y", 0.2284, 0.4167, 0.2654], ["Y", 0.664, 0.7631, 0.5045], ["O", 0.9251, 0.4942, 0.6936], ["Be", 0.3129, 0.1132, 0.5617], ["N", 0.1685, 0.0915, 0.5807], ["O", 0.2085, 0.753, 0.9702], ["Y", 0.3367, 0.656, 0.0811], ["Y", 0.7146, 0.2769, 0.5469], ["Be", 0.56, 0.7598, 0.984], ["O", 0.3984, 0.3152, 0.3179], ["Y", 0.0437, 0.3801, 0.8102], ["O", 0.0252, 0.7697, 0.2872], ["O", 0.7004, 0.0105, 0.2361], ["O", 0.2013, 0.4889, 0.4387], ["O", 0.7428, 0.9658, 0.8618], ["O", 0.3838, 0.5391, 0.2276], ["O", 0.177, 0.9229, 0.3819], ["O", 0.3655, 0.074, 0.4382], ["O", 0.3979, 0.6679, 0.7653], ["O", 0.3775, 0.1999, 0.6462], ["N", 0.848, 0.3341, 0.8564], ["O", 0.6324, 0.6985, 0.0803], ["O", 0.9072, 0.5635, 0.1221], ["O", 0.6881, 0.5589, 0.4606], ["O", 0.263, 0.1057, 0.182], ["Y", 0.3771, 0.8661, 0.4125], ["Y", 0.0588, 0.7288, 0.0985], ["O", 0.8861, 0.8438, 0.0896], ["Y", 0.8483, 0.9833, 0.6022], ["Y", 0.8889, 0.9191, 0.2913], ["Y", 0.431, 0.8669, 0.7887], ["O", 0.112, 0.2028, 0.7944], ["O", 0.3701, 0.5899, 0.546], ["Y", 0.496, 0.5436, 0.3863], ["Y", 0.1707, 0.0226, 0.7941], ["O", 0.6475, 0.1801, 0.8768], ["O", 0.7578, 0.7545, 0.3126], ["O", 0.2249, 0.7296, 0.4315], ["O", 0.0942, 0.284, 0.2989], ["O", 0.4484, 0.526, 0.9767], ["O", 0.6227, 0.4381, 0.2577], ["O", 0.9606, 0.7326, 0.8926], ["Be", 0.2531, 0.6086, 0.4778], ["Be", 0.9113, 0.2826, 0.9719], ["O", 0.7735, 0.2753, 0.19], ["O", 0.76, 0.5746, 0.8384], ["Y", 0.1736, 0.1062, 0.3698], ["N", 0.6164, 0.2108, 0.375], ["Be", 0.3436, 0.4392, 0.9132], ["O", 0.4407, 0.936, 0.2324], ["Be", 0.1394, 0.2109, 0.657], ["Be", 0.1731, 0.4278, 0.0135], ["Y", 0.9073, 0.6921, 0.7098], ["Be", 0.6677, 0.3059, 0.273], ["N", 0.4764, 0.8353, 0.5904], ["O", 0.7619, 0.1516, 0.6943], ["O", 0.3519, 0.0311, 0.8872], ["O", 0.9932, 0.9391, 0.7368], ["Be", 0.5529, 0.9573, 0.5949], ["Y", 0.0192, 0.4639, 0.5225], ["O", 0.1152, 0.9976, 0.9882], ["Y", 0.2051, 0.6766, 0.7957], ["Y", 0.1183, 0.8604, 0.5631], ["Y", 0.9074, 0.227, 0.3165]]}, "structure_after_r2scan": {"lattice_angstrom": [[11.41, -0.09, 0.093], [-0.09, 11.23, 0.233], [0.093, 0.233, 11.007]], "sites_fractional": [["Be", 0.9659, 0.7355, 0.4107], ["O", 0.7649, 0.7924, 0.6684], ["Y", 0.6105, 0.8368, 0.2111], ["Y", 0.1091, 0.165, 0.0686], ["Y", 0.8258, 0.6514, 0.98], ["Be", 0.7994, 0.4402, 0.7638], ["Be", 0.5021, 0.3026, 0.418], ["O", 0.5511, 0.602, 0.6293], ["O", 0.8488, 0.3747, 0.4128], ["N", 0.9389, 0.8531, 0.4904], ["O", 0.2459, 0.8568, 0.7159], ["Y", 0.4486, 0.1325, 0.2681], ["Y", 0.463, 0.1759, 0.83], ["O", 0.6088, 0.7581, 0.852], ["O", 0.1439, 0.3476, 0.6328], ["O", 0.2366, 0.7868, 0.1939], ["O", 0.9248, 0.61, 0.449], ["Y", 0.3373, 0.3957, 0.6442], ["O", 0.5153, 0.7394, 0.3569], ["Be", 0.6764, 0.0628, 0.7776], ["O", 0.8982, 0.1461, 0.024], ["O", 0.6817, 0.4079, 0.6803], ["Be", 0.6916, 0.0763, 0.3866], ["Be", 0.7617, 0.2327, 0.8087], ["O", 0.1432, 0.5414, 0.1065], ["O", 0.5113, 0.3897, 0.5236], ["O", 0.5211, 0.2142, 0.0924], ["O", 0.4667, 0.8128, 0.0308], ["O", 0.6502, 0.9725, 0.4903], ["O", 0.1073, 0.6495, 0.6189], ["Y", 0.7014, 0.1537, 0.0751], ["Y", 0.4786, 0.3994, 0.1319], ["Y", 0.791, 0.5643, 0.3111], ["O", 0.8289, 0.1064, 0.4262], ["O", 0.5547, 0.0236, 0.7189], ["Be", 0.7036, 0.8317, 0.7834], ["Be", 0.1647, 0.8049, 0.3181], ["Y", 0.5666, 0.5515, 0.8157], ["Y", 0.923, 0.9765, 0.9229], ["O", 0.2898, 0.3654, 0.0547], ["N", 0.0327, 0.3565, 0.0313], ["O", 0.0171, 0.0873, 0.2419], ["Y", 0.3064, 0.9432, 0.0854], ["Be", 0.6165, 0.4902, 0.5798], ["O", 0.2152, 0.4777, 0.8737], ["O", 0.4253, 0.375, 0.8198], ["Be", 0.4312, 0.6756, 0.6372], ["Be", 0.0128, 0.4827, 0.0941], ["Y", 0.2246, 0.4233, 0.2655], ["Y", 0.6539, 0.7544, 0.5075], ["O", 0.9179, 0.4632, 0.6708], ["Be", 0.3091, 0.1167, 0.5697], ["N", 0.1659, 0.0946, 0.5871], ["O", 0.2236, 0.7685, 0.9619], ["Y", 0.3412, 0.6605, 0.0744], ["Y", 0.7255, 0.2775, 0.537], ["Be", 0.5787, 0.7527, 0.9871], ["O", 0.3917, 0.319, 0.3299], ["Y", 0.0381, 0.3853, 0.809], ["O", 0.0258, 0.7734, 0.2845], ["O", 0.7092, 0.0174, 0.2342], ["O", 0.1844, 0.5158, 0.4217], ["O", 0.7524, 0.9526, 0.8253], ["O", 0.3797, 0.5428, 0.2276], ["O", 0.1787, 0.9358, 0.3695], ["O", 0.3656, 0.0745, 0.4492], ["O", 0.3929, 0.665, 0.7808], ["O", 0.3642, 0.1992, 0.6629], ["N", 0.8428, 0.331, 0.8648], ["O", 0.6609, 0.6976, 0.0792], ["O", 0.9135, 0.5633, 0.1328], ["O", 0.6727, 0.5578, 0.463], ["O", 0.2649, 0.1175, 0.1808], ["Y", 0.378, 0.8695, 0.4167], ["Y", 0.0689, 0.7373, 0.0907], ["O", 0.9007, 0.8257, 0.0434], ["Y", 0.8474, 0.9768, 0.6106], ["Y", 0.894, 0.9299, 0.3013], ["Y", 0.4296, 0.858, 0.7946], ["O", 0.1094, 0.1983, 0.8131], ["O", 0.3436, 0.5878, 0.5622], ["Y", 0.4759, 0.552, 0.3945], ["Y", 0.1782, 0.0148, 0.7992], ["O", 0.6539, 0.1625, 0.877], ["O", 0.7593, 0.7672, 0.3183], ["O", 0.2258, 0.7458, 0.4382], ["O", 0.0835, 0.3048, 0.3445], ["O", 0.4504, 0.5258, 0.9819], ["O", 0.6126, 0.4468, 0.2648], ["O", 0.998, 0.653, 0.8648], ["Be", 0.2163, 0.623, 0.5072], ["Be", 0.908, 0.2858, 0.9836], ["O", 0.761, 0.2962, 0.1791], ["O", 0.7638, 0.5684, 0.8185], ["Y", 0.1714, 0.1195, 0.3712], ["N", 0.6119, 0.2161, 0.3766], ["Be", 0.3456, 0.4331, 0.9226], ["O", 0.4467, 0.9468, 0.2339], ["Be", 0.1389, 0.2107, 0.668], ["Be", 0.1727, 0.4306, 0.0123], ["Y", 0.9155, 0.6589, 0.6722], ["Be", 0.6677, 0.321, 0.2784], ["N", 0.4793, 0.8297, 0.5953], ["O", 0.77, 0.1532, 0.6905], ["O", 0.3546, 0.0239, 0.896], ["O", 0.9984, 0.941, 0.7419], ["Be", 0.5533, 0.9563, 0.594], ["Y", 0.0211, 0.4424, 0.4956], ["O", 0.1125, 0.9891, 0.9945], ["Y", 0.1934, 0.6722, 0.7953], ["Y", 0.1222, 0.8761, 0.5594], ["Y", 0.9093, 0.2386, 0.2882]]}, "run_times": ["r²SCAN and HSE06 on the channel's crystal in our DFT code (8 atoms): 8 s on 16 vCPUs (Intel Xeon).", "melt, quench and vibrations of the glass with PET-MAD, 6 runs (112 atoms): 2,120 to 2,527 s each on 4 vCPUs (AMD EPYC).", "r²SCAN relaxation of the glass in our DFT code, 6 runs (112 atoms): 269 to 665 s each on 16 vCPUs (Intel Xeon).", "levels of the glass in our DFT code, once with HSE06 and twice with dielectric-dependent PBE0, 6 runs (112 atoms): 243 to 644 s each on 16 vCPUs (Intel Xeon).", "melt and quench of the insulator on the channel with PET-MAD, 10 runs (287 atoms): 723 to 2,411 s each on 16 vCPUs (AMD EPYC, Intel Xeon).", "r²SCAN relaxation of the stack in our DFT code, 10 runs (383 atoms): 186 to 291 s each on 16 vCPUs (Intel Xeon)."]}